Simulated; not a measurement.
{"formula": "Ni4IrZn3", "space_group": "Pmma", "property": "orbital make-up of the electronic states", "method": {"name": "r²SCAN, with Löwdin's projections of the states", "program": "our DFT code", "known_error": "In our tests on 61 crystals, our DFT code and VASP agreed within 0.05 eV on a centre and 1 point on a share nine times in ten, but another choice of orbitals often changes a share by 10 to 60% of itself, and typically moves a centre by 0.1 eV, or by 0.3 for an early metal's d and 0.7 for a metal's p."}, "notes": ["Our DFT code projects the states on free atoms' orbitals, made orthogonal by Löwdin's method, and our own script averages over energy, so counts and shares are approximate.", "A shell's centre is the mean energy of the middle 80% of its filled states, over all its element's atoms, and its marks are the means around their 10% and 90% points. Its count includes its share of the bonds, so a formally empty shell has one too.", "In our tests against measurement (in arXiv:1505.05245 and arXiv:2007.11150), r²SCAN put the d states of Zn and Cd 1.6 to 3.2 eV too high.", "Energies are from the Fermi level, and states are counted down to −12 eV, or −17 for Zn 3d. A shell may have gaps between its marks, so its centre is a mean and needn't be a level. Weight in a distant band can pull a mark far out, and the centre too.", "Densities of states are of both spins, and are converged to about 5%, except beside narrow peaks and in dips. Those at the Fermi level are averaged over about 0.1 eV, so beside a steep edge they take in its tail.", "The rest of the states lies in shells that aren't named, such as most elements' outer s, or in no orbital, as between the atoms. Most metals' empty p shells aren't projected on, so their neighbours' counts and shares take in part of that weight.", "These states are calculated without spin–orbit coupling, which would split Ir 5d."], "values": {"filled_shells": {"Ni 3d": {"electrons_per_atom": 9.0, "centre_eV": -1.83, "lower_mark_eV": -3.7, "upper_mark_eV": -0.7}, "Ir 5d": {"electrons_per_atom": 8.2, "centre_eV": -3.3, "lower_mark_eV": -5.7, "upper_mark_eV": -0.5}, "Zn 3d": {"electrons_per_atom": 10.0, "centre_eV": -7.5, "lower_mark_eV": -8.0, "upper_mark_eV": -6.7}}, "states_at_the_fermi_level_per_eV_per_atom": 0.73, "mean_states_per_eV_per_atom_in_ranges_from_the_fermi_level": {"−1.5 to 0 eV": 1.58, "−0.3 to 0 eV": 0.6, "0 to 0.3 eV": 0.71, "0 to 1.5 eV": 0.46}, "shares_at_the_fermi_level_percent": {"Ni 3d": 59, "Ir 5d": 26, "Zn 3d": 1, "the rest": 14}, "states_at_the_fermi_level_per_eV_per_atom_of_its_element": {"Ni 3d": 0.87, "Ir 5d": 1.55, "Zn 3d": 0.014}}, "structure": {"cell": {"a": 8.379, "b": 5.204, "c": 4.356}, "sites": [["Ni", "4g", 0, 0.2496, 0], ["Ni", "4k", 0.25, 0.2479, 0.3549], ["Ir", "2c", 0, 0, 0.5], ["Zn", "2d", 0, 0.5, 0.5], ["Zn", "2e", 0.25, 0, 0.8621], ["Zn", "2f", 0.25, 0.5, 0.873]], "relaxed_in": "r²SCAN", "starting_structure": "a calculated one from the Alexandria database"}, "ground_state": {"method": "r²SCAN", "program": "our DFT code", "energy_above_hull_meV_per_atom": 46, "magnetic_order": "none"}, "notes_on_the_results": {"notes": ["Within 1.5 eV of the Fermi level the density of states, per eV and atom and averaged over about 0.1 eV, is highest (2.62) at −1.15 eV. It stays above half of that from −1.63 to −0.73 eV, which reaches beyond those 1.5 eV. Within 1.5 eV of the Fermi level it is lowest (0.29) at the upper end of that range."]}, "run_times": {"this_property": ["Our DFT code, r²SCAN single point with density of states (16 atoms, 280 k-points, 1,560-point k-mesh for the density of states): 49 s on 16 vCPUs (Intel Xeon)."]}}